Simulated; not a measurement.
{"formula": "Cu6Sn5", "space_group": "C2/c", "property": "the elastic constants, and the bulk, shear and Young's moduli, in HSE06+D3", "method": {"name": "small strains in HSE06, starting from the crystal as relaxed in HSE06+D3", "program": "dft", "run_in": "HSE06+D3", "as_run": ["The DFT code strained the relaxed crystal in HSE06+D3. Its stresses are corrected for a coarse k-mesh by runs of r²SCAN+rVV10. r²SCAN+rVV10 has next to no gap there, so a second coarse mesh checks that correction."], "in_general": "The crystal is relaxed in HSE06, with D3 dispersion if its ground state is in HSE06+D3 or has layers, chains or molecules, and strained slightly along each independent direction, in its magnetic order. Each cell's atoms are relaxed on a coarse k-mesh, and r²SCAN's change of stress on a fine one corrects for that, except in magnetic, correlated or nearly gapless insulators. The moduli are Hill's means at 0 K. The DFT code relaxes the crystal and each strained cell's atoms, and gives the stresses. Our own scripts combine them and fit the constants.", "caveats": ["Those differ slightly, which adds to the error of any difference between the runs, and can by itself fail a check."]}, "notes": ["The DFT code strained the relaxed crystal in HSE06+D3. Its stresses are corrected for a coarse k-mesh by runs of r²SCAN+rVV10. r²SCAN+rVV10 has next to no gap there, so a second coarse mesh checks that correction."], "values": {"bulk_modulus_in_HSE06+D3_in_GPa": 104, "shear_modulus_in_HSE06+D3_in_GPa": 55, "Young's_modulus_in_HSE06+D3_in_GPa": 140}, "structure": {"cell": {"a": 10.842, "b": 7.145, "c": 9.685, "beta": 98.82}, "sites": [["Cu", "4a", 0, 0, 0], ["Cu", "4e", 0, 0.1592, 0.25], ["Cu", "8f", 0.1006, 0.4717, 0.2015], ["Cu", "8f", 0.1938, 0.004, 0.8897], ["Sn", "4e", 0, 0.7978, 0.25], ["Sn", "8f", 0.1089, 0.3372, 0.4715], ["Sn", "8f", 0.2159, 0.1533, 0.1417]], "relaxed_in": "HSE06+D3", "starting_structure": "a measured one from the Crystallography Open Database"}, "notes_on_the_results": {"notes": ["Elastic constants in GPa (atoms relaxed under strains of about 2%, x along a and y in the plane of a and b): C₁₁ = 185, C₁₂ = 66.0, C₁₃ = 60.5, C₂₂ = 181, C₂₃ = 71.9, C₃₃ = 172, C₄₄ = 48.9, C₅₅ = 56.6, C₆₆ = 57.6, C₁₅ = −8.6, C₂₅ = 6.9, C₃₅ = 1.9, C₄₆ = −1.5.", "A polycrystal, by Hill's mean: bulk modulus 104 GPa, shear modulus 55.0 GPa, Young's modulus 140 GPa, Poisson's ratio 0.28.", "With 18 k-points on the coarse mesh in place of 16, the bulk and shear moduli are 104 and 53.4 GPa, and single strains' stiffnesses move by up to 10%.", "Held at HSE06+D3's lattice and not its own, and with its atoms relaxed, r²SCAN+rVV10 gives a bulk modulus of 116 GPa and a shear modulus of 51.6 GPa."], "on_the_method": {"caveats": ["With 18 k-points on the coarse mesh in place of 16, the bulk and shear moduli are 104 and 53.4 GPa, and single strains' stiffnesses move by up to 10%."]}}, "run_times": {"this_calculation": ["r²SCAN+rVV10 relaxation in a fixed cell for the elastic constants, 9 runs (22 atoms, 486 k-points, 5 steps): 4.4 to 20 min each on 16 vCPUs, summing to 74 min.", "HSE06+D3 relaxation in a fixed cell for the elastic constants, 8 runs (22 atoms, 16 k-points): from 4.5 min to 15 min (both of those: 4 steps) on 16 vCPUs, summing to 75 min.", "r²SCAN+rVV10 single point for the elastic constants, 16 runs (22 atoms): from 13 s (16 k-points) to 20 s (18 k-points) on 4 vCPUs (AMD EPYC), summing to 4.7 min.", "r²SCAN+rVV10 single point for the elastic constants, 8 runs (22 atoms, 486 k-points): 54 s to 2.9 min each on 16 vCPUs, summing to 13 min.", "HSE06+D3 single point for the elastic constants, 8 runs (22 atoms, 18 k-points): 1.9 to 4.3 min each on 16 vCPUs, summing to 20 min.", "Together these used 49 vCPU-hours."]}}